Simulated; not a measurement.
{"formula": "V6WCr2", "space_group": "P-1", "property": "magnetic ground state among collinear orders", "method": {"name": "r²SCAN", "program": "dft", "known_error": "On metals of V to Ni other than oxides and halides in our tests, it told rightly whether a magnet has a net moment or is an antiferromagnet in 82 of 96, made strong magnets' net moments 14% too large on average, and gave moments to 13 of 22 that have no magnetic order. Its competing phases and elements may have used any of our builds. Put on one zero, their energies agreed within 0.13 meV per atom in nine of ten, but about one magnetic run in fifty ended in another state."}, "notes": ["The moments are spins alone, and a site's is that within a sphere whose radius is about 0.4 of its atom's shortest bond.", "A label such as V1 counts that element's sites, in the structure's order.", "The values with spin–orbit coupling rest on a further run, with no atom moved and the spins started along c. All the others leave it out.", "r²SCAN puts the magnetic metals Cr, Fe and Co too low in energy beside many of their compounds, so one that has been made can seem unstable, most of all where that element is among its competing phases.", "Plain r²SCAN's moments in the antiferromagnetic metals that we tested were about right where the measured ones are large, but 1 to 2 μB too high where those are about 2 μB or less. Plain r²SCAN also gives moments, small or large, to many metals that have no magnetic order."], "caution": "Some of these results are doubtful; see the notes after them.", "values": {"magnetic_order": "antiferromagnetic", "kind_of_order_is_decided_in_this_method": true, "net_moment_μB_per_formula_unit": 0.0, "site_moments_μB": {"V1": [0.49, -0.49], "V3": [0.71, -0.71], "Cr": [1.66, -1.66]}, "with_spin_orbit": {"sizes_of_spin_moments_μB": {"V": {"from": 0.02, "to": 0.7}, "Cr": 1.65}}, "without_it_on_the_same_k_points": {"sizes_of_spin_moments_μB": {"V": {"from": 0.02, "to": 0.7}, "Cr": 1.65}}, "list_of_orders": [{"order": "the ground state's order (spins opposed in all of the Cr–V3 pairs at 2.52 Å and all of the Cr–V1 pairs at 2.54 Å)", "energy_meV_per_magnetic_atom": -43}, {"order": "no moments", "energy_meV_per_magnetic_atom": 0}, {"order": "spins opposed in all of the Cr–V1 pairs at 2.54 Å (0.2 μB on only half of the V and 0.3 μB on Cr)", "energy_meV_per_magnetic_atom": 0.2}]}, "structure": {"cell": {"a": 2.594, "b": 6.535, "c": 7.258, "alpha": 79.74, "beta": 89.47, "gamma": 82.36}, "sites": [["V", "2i", 0.217, 0.3387, 0.1139], ["V", "2i", 0.3251, 0.0018, 0.6599], ["V", "2i", 0.4471, 0.6602, 0.229], ["W", "1a", 0, 0, 0], ["Cr", "2i", 0.1122, 0.6651, 0.5548]], "relaxed_in": "r²SCAN", "starting_structure": "a calculated one from the Alexandria database"}, "ground_state": {"method": "r²SCAN", "program": "dft", "energy_above_hull_meV_per_atom": 41}, "notes_on_the_results": {"notes": ["By their coarse meshes of k-points, the list's energies can be several meV off.", "Spins are opposed in all of the Cr–V3 pairs at 2.52 Å and in all at 2.55 Å. Only some starts reach its moments, and DFT often gives such a metal moments that the real one lacks, so this one's may not be real.", "This is the lowest state found from 60 collinear starts. The list's distances and energies, per magnetic atom, are from rougher runs with fewer k-points, on one structure close to the final one. With the two compared states relaxed and with the full k-points, this state lies 8.0 meV per magnetic atom below the state without moments. The atoms that count as magnetic here are 1/3 of the V and all of the Cr."]}}